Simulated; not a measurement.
{"formula": "CaCd2P2", "space_group": "P-3m1", "property": "Seebeck coefficient against doping and temperature", "of": {"carriers": "holes"}, "method": {"name": "Boltzmann equation at a constant relaxation time, on HSE06's bands with spin–orbit coupling, as our own script fitted them to its levels and r²SCAN's", "program": "The DFT code and BoltzTraP2 26.3.1", "known_error": "In our only tests with gaps over 1 eV in r²SCAN, on three oxides and TiCoSb, whose gaps reach 2.2 eV, it fell short of all 14 measured coefficients, typically by a third."}, "notes": ["BoltzTraP2 interpolated the bands from 292 k-points that symmetry leaves distinct, and misses further points near the edges by about 1 meV.", "Each mass is that of one parabolic band with as many holes and the same conductivity or Seebeck coefficient.", "The values without an axis are for grains of all orientations side by side.", "While one sign of carrier conducts, the coefficient depends on how the relaxation time changes with energy, and not on its length. The second set of values has scattering in proportion to the density of states, which in doped crystals missed measurements by more, nearly always falling short, and sometimes had the wrong sign.", "The highest power factor is sought among the dopings of 10¹⁷ to 10²¹ per cm³ that give the coefficient the carriers' own sign, and leave the Fermi level within 0.5 eV of the gap.", "Doping only moves the Fermi level in the static crystal's bands, which is crude at 10²¹ per cm³. Phonon drag and polarons are left out, and whether the crystal can be so doped or so heated isn't calculated.", "The remaining notes are on the crystal's structure and ground state.", "The gap in r²SCAN is typically 20 to 30% too narrow, by our tests."], "caution": "Some of these results are doubtful; see the notes after them.", "structure": {"cell": {"a": 4.288, "c": 7.043}, "sites": [["Ca", "1a", 0, 0, 0], ["Cd", "2d", "1/3", "2/3", 0.3617], ["P", "2d", "1/3", "2/3", 0.7592]], "relaxed_in": "r²SCAN", "starting_structure": "a measured one from the Crystallography Open Database"}, "values": {"net_doping_per_cm3": [1e+18, 1e+19, 1e+20, 1e+21], "seebeck_coefficient_microvolt_per_K": {"300 K": [501, 309, 141, 36], "600 K": [604, 407, 218, 70], "900 K": [659, 461, 267, 100]}, "seebeck_coefficient_with_scattering_by_density_of_states_microvolt_per_K": {"300 K": [389, 211, 98, 20], "600 K": [530, 336, 166, 42], "900 K": [597, 400, 214, 63]}, "seebeck_coefficient_by_axis_microvolt_per_K": {"a": {"300 K": [490, 301, 143, 37], "600 K": [606, 409, 222, 72], "900 K": [663, 465, 271, 103]}, "c": {"300 K": [519, 323, 138, 33], "600 K": [602, 404, 211, 66], "900 K": [652, 454, 259, 94]}}, "conductivity_over_relaxation_time_1e18_per_ohm_m_s": {"300 K": [0.052, 0.52, 5.1, 50], "600 K": [0.051, 0.51, 5.1, 50], "900 K": [0.051, 0.51, 5.1, 49]}, "conductivity_over_relaxation_time_by_axis_1e18_per_ohm_m_s": {"a": {"300 K": [0.05, 0.48, 4.6, 49], "600 K": [0.048, 0.48, 4.7, 49], "900 K": [0.048, 0.48, 4.8, 48]}, "c": {"300 K": [0.057, 0.58, 6.2, 53], "600 K": [0.059, 0.59, 5.9, 52], "900 K": [0.057, 0.57, 5.6, 51]}}, "undoped_seebeck_coefficient_microvolt_per_K": {"900 K": -411}, "undoped_seebeck_coefficient_with_scattering_by_density_of_states_microvolt_per_K": {"900 K": -852}, "undoped_seebeck_coefficient_by_axis_microvolt_per_K": {"a": {"900 K": -534}, "c": {"900 K": -27}}, "undoped_conductivity_over_relaxation_time_1e18_per_ohm_m_s": {"900 K": 0.00028}, "undoped_conductivity_over_relaxation_time_by_axis_1e18_per_ohm_m_s": {"a": {"900 K": 0.00032}, "c": {"900 K": 0.0002}}, "undoped_carriers_of_each_sign_per_cm3": {"900 K": 1600000000000000.0}, "fermi_level_below_the_valence_band_top_eV": {"300 K": [-0.07, -0.01, 0.08, 0.32], "600 K": [-0.21, -0.09, 0.04, 0.31], "900 K": [-0.38, -0.2, -0.01, 0.3]}, "conductivity_mass_in_electron_masses": {"300 K": [0.54, 0.55, 0.55, 0.56], "600 K": [0.55, 0.55, 0.55, 0.57], "900 K": [0.55, 0.55, 0.56, 0.58]}, "seebeck_mass_in_electron_masses": {"300 K": [1.1, 1.1, 1.2, 1.2], "600 K": [1.2, 1.2, 1.2, 1.2], "900 K": [1.2, 1.2, 1.2, 1.2]}, "highest_power_factor_over_relaxation_time_1e10_W_per_m_K2_s": {"300 K": 10, "600 K": 29, "900 K": 52}, "doping_at_that_power_factor_per_cm3": {"300 K": 1e+20, "600 K": 3e+20, "900 K": 5e+20}, "seebeck_coefficient_at_that_power_factor_microvolt_per_K": {"300 K": 121, "600 K": 132, "900 K": 138}, "gap_of_these_bands_eV": 1.58}, "ground_state": {"method": "r²SCAN", "program": "dft", "energy_above_hull_meV_per_atom": 0, "magnetic_order": "none"}, "notes_on_the_results": {"notes": ["The bands are r²SCAN's, corrected by a fit to HSE06's own levels at 64 k-points. Near the edges the fit misses a point that is left out of it by about 8 meV, on average.", "The bands have a gap of 1.58 eV, against a gap of 1.32 eV in r²SCAN with spin–orbit coupling.", "Within 0.3 eV of their top, the valence bands have maxima at Γ (one valley), at Γ (one valley, 0.02 eV lower) and at Γ (one valley, 0.09 eV lower).", "The undoped values hang on the gap, and the coefficient above all on the assumption that electrons and holes have the same relaxation time. At 900 K they hold only for a perfect crystal, since a real one's defects can outnumber so few carriers. At 900 K the coefficient can be tens of μV/K off, since the sums count no state over 18 kT from the Fermi level. At 300 and 600 K the gap is too wide for the sums to give them."]}, "run_times": {"this_property": ["r²SCAN+SOC single point with band energies, 3 runs (5 atoms, 108 k-points): from 9 s (bands at 54 k-points) to 15 s (bands at 142 k-points) on 16 vCPUs (AMD EPYC), summing to 36 s.", "r²SCAN+SOC single point with band energies, 5 runs (5 atoms, 108 k-points): from 7 s (bands at 8 k-points) to 13 s (bands at 18 k-points) on 4 vCPUs (AMD EPYC), summing to 47 s.", "Gaussian-process model of a hybrid's correction to the bands, 4 runs: 1 to 2 s each on 4 vCPUs (AMD EPYC), summing to 5 s.", "HSE06+SOC single point with band energies, 3 runs (5 atoms, 75 k-points, light settings): from 38 s (bands at 16 k-points) to 47 s (bands at 20 k-points) on 16 vCPUs (AMD EPYC), summing to 2.1 min.", "BoltzTraP2, band interpolation and Boltzmann transport (5 atoms, 7 bands, 292 irreducible k-points): 23 s on 4 vCPUs (AMD EPYC).", "BoltzTraP2, band interpolation and search for valleys (5 atoms, 7 bands, 292 irreducible k-points): 19 s on 4 vCPUs (AMD EPYC).", "Together these used 49 vCPU-minutes."]}}